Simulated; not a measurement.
{"material": "amorphous Al₇₀Hf₂₃Nb₇ oxide", "nominal_atomic_percent": {"Al": 26.07, "Hf": 8.57, "Nb": 2.61, "O": 62.76}, "how_its_cells_were_made": "The learned potential PET-MAD-S 1.6 cooled 6 melts of about 99 atoms (starting temperature 3200 to 4400 K) at 71 to 96 K/ps, with its pressure corrected to DFT's, to 45% of their starting temperature, and then to 300 K in a few ps. VASP, in r²SCAN+rVV10 without spin, then relaxed each glass's atoms and volume at 0 K. Springs kept the hot anions from pairing. So fast a quench leaves more disorder than a real glass has, and the composition may really crystallise or unmix.", "cell": "Number 1 of 6. One cell's values scatter about the glass's.", "atoms_in_the_cell": {"Al": 25, "Hf": 8, "Nb": 3, "O": 61}, "structure": {"method": "A learned potential's quench, last relaxed in r²SCAN+rVV10 by our DFT code.", "cubic_cell_side_angstrom": 10.28, "positions_angstrom": {"Al": [[4.38, 5.3, 4.54], [8.73, 1.44, 2.61], [8.07, 6.1, 0.74], [1.72, 4.08, 5.57], [1.75, 2.54, 8.36], [5.7, 8.07, 3.4], [7.29, 9.47, 5.02], [3.77, 4.25, 9.62], [6.17, 2.89, 3.54], [5.14, 5.31, 1.77], [5.71, 0.72, 1.46], [8.73, 1.49, 5.4], [6.56, 0.01, 7.76], [1.63, 7.87, 0.67], [9.94, 8.73, 6.08], [2.42, 4.39, 2.53], [1.48, 9.63, 8.56], [4.76, 1.56, 9.38], [0.46, 4.8, 0.32], [4.23, 7.99, 8.3], [6.05, 6.07, 9.15], [4.63, 8.46, 0.94], [4.36, 5.29, 7.19], [1.55, 0.9, 5.86], [3.22, 1.63, 3.31]], "Hf": [[7.57, 2.99, 0.42], [1.47, 6.59, 7.83], [8.93, 8.25, 9.21], [6.81, 3.16, 6.95], [3.77, 9.23, 5.79], [7.02, 6.43, 5.92], [9.37, 4.41, 8.02], [9.12, 8.59, 2.7]], "Nb": [[0.74, 0.89, 0.84], [9.28, 4.43, 3.58], [1.48, 7.11, 4.09]], "O": [[5.4, 6.75, 4.7], [7.47, 8.05, 3.74], [7.54, 0.37, 6.35], [7.58, 5.09, 7.36], [1.74, 2.51, 6.56], [0.74, 7.49, 2.33], [5.51, 4.54, 5.98], [10.0, 0.08, 2.23], [7.69, 3.2, 2.59], [2.5, 8.26, 9.02], [8.89, 2.9, 6.56], [0.68, 5.07, 4.38], [1.23, 1.03, 9.16], [0.78, 4.8, 6.94], [5.28, 4.48, 8.69], [0.07, 8.9, 7.81], [9.76, 6.46, 8.27], [0.8, 3.69, 9.25], [2.87, 8.25, 4.26], [0.53, 9.25, 0.02], [2.23, 1.42, 1.8], [8.19, 0.27, 3.92], [2.98, 5.82, 3.39], [5.74, 1.62, 7.92], [10.19, 0.34, 5.77], [7.9, 2.95, 8.79], [9.0, 4.74, 10.27], [8.15, 8.14, 6.19], [5.28, 4.39, 3.27], [7.47, 1.05, 1.36], [1.21, 6.34, 10.18], [7.63, 9.63, 8.93], [4.97, 1.69, 2.89], [10.16, 8.43, 4.33], [8.72, 5.7, 2.37], [8.75, 7.78, 0.93], [4.78, 0.06, 10.28], [2.35, 10.16, 7.06], [3.35, 2.61, 9.08], [9.59, 2.46, 3.93], [3.3, 7.55, 6.83], [5.05, 9.37, 7.51], [2.98, 8.6, 1.37], [5.2, 7.0, 2.07], [8.17, 5.14, 4.84], [5.53, 6.69, 7.5], [6.51, 5.07, 0.66], [0.91, 7.3, 5.98], [5.63, 2.44, 0.37], [5.53, 9.33, 4.8], [0.82, 4.28, 1.92], [3.63, 4.56, 1.08], [5.63, 9.36, 2.13], [2.84, 0.6, 4.67], [9.67, 2.16, 0.93], [7.55, 6.81, 9.43], [3.04, 5.37, 8.45], [2.62, 3.22, 3.88], [4.91, 7.36, 9.81], [6.88, 2.44, 5.05], [3.17, 5.05, 5.84]]}}, "density": {"method": "The volume that VASP's r²SCAN+rVV10 gave after the learned potential's quench.", "known_error": "It was 4% from the measured density (root mean square) in 45 oxide glasses and dense films.", "g_per_cm3": 5.13}, "thermal_conductivity": {"method": "Calculated by the harmonic theory of Allen and Feldman, in r²SCAN+rVV10 without spin, by our plane-wave PAW DFT code. That relaxed the cell's atoms again at its volume, to 0.003 eV/Å, and found its force constants by perturbation theory, at 500 eV and Γ. They were interpolated to 4×4×4 wavevectors, with the long-ranged forces of the Born charges. A mode's diffusivity sums its couplings to the others by the heat flux, and we gave that sum's delta function a Gaussian's standard deviation of 1.4 meV, which is four spacings of the lower half of the modes. The modes have Bose–Einstein statistics, and the structure is frozen at every temperature. Anharmonicity, the long free paths of sound waves, any electrons' heat and a film's interfaces are left out.", "known_error": "It usually reads low, and it failed its check on films. For about 55 bulk oxide glasses at room temperature, it gave a median 0.8 of the measured value, and 0.65 to 1.1 for eight in ten. About a quarter of those were measured as diffusivities, which we multiplied by our own heat capacities. For 19 oxide and nitride films the median was 0.8 too, but that range was 0.5 to 1.6, and it predicted the changes between one laboratory's films no better than assuming none. In–Zn and In–Ga–Zn oxides read 0.45 to 0.75, and no oxide of Hf or Zr could be checked. Other temperatures are nearly unchecked, and the cold values can be much lower still, as Si₃N₄'s was at 100 K.", "at_300_k_w_per_m_k": 1.1, "along_x_y_and_z_at_300_k_w_per_m_k": [1.05, 0.999, 1.25], "by_temperature_w_per_m_k": {"100 K": 0.417, "150 K": 0.661, "200 K": 0.852, "250 K": 0.994, "300 K": 1.1, "400 K": 1.24, "500 K": 1.31, "600 K": 1.36}}, "dielectric_response": {"method": "Perturbation theory in r²SCAN+rVV10 by our DFT code, on a shifted 2×2×2 mesh, with the ions' part from the harmonic modes at Γ. One soft mode can dominate that part in a cell.", "known_error": "These weren't themselves checked against measurements. In 356 oxide cells both constants were a median 2% above those of a method in VASP, whose static constant erred by about 25% against measured oxides. That one was 1.6 to 1.8 times too high for five of nine films with much La or Zr, and only 0.4 to 0.6 of the four highest measured constants, those of Nb₂O₅, SrTa₂O₆, LaLuO₃ and a bismuth borate.", "electronic_dielectric_constant": 3.47, "static_dielectric_constant": 12.3, "mean_born_charges_e": {"Al": 2.93, "Hf": 4.77, "Nb": 5.17, "O": -2.08}}, "run_times": ["r²SCAN+rVV10 relaxation, perturbation theory with a field and Allen–Feldman sums in our DFT code (97 atoms): 390 s on 16 vCPUs (AMD EPYC)."]}